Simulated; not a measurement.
{"formula": "BiF3", "space_group": "Pnma", "property": "refractive index and optical absorption", "method": {"name": "r²SCAN by independent particles, moved to HSE06's gap, without excitons, local fields, phonons or spin–orbit coupling", "program": "dft", "known_error": "In our tests on 54 crystals with direct gaps over 1.2 eV, it missed the refractive index measured below the gap by 3% on average, while Abbe numbers were about a quarter too high, and absorption near the edge was often only half the measured."}, "notes": ["The onsets share the error of HSE06's gap. In our tests on 56 compounds of Tl, Pb or Bi, HSE06 without spin–orbit coupling missed the measured gap by 0.5 eV on average, and was usually too wide.", "Coordinates of k are in the reciprocal axes of the conventional cell.", "The remaining notes are on the crystal's structure and ground state.", "A crystal with this formula and space group has been made, but this one began from another, predicted structure, and needn't have the same arrangement of atoms.", "Without spin–orbit coupling, the gap in r²SCAN of a compound of Pb, Bi or Po can be far wider than the real one, as it is in PbTe and Bi₂Te₃.", "With spin–orbit coupling a gap in r²SCAN is usually too narrow, so it needn't be nearer the real one than the gap without."], "caution": "Some of these results are doubtful; see the notes after them.", "structure": {"cell": {"a": 7.277, "b": 4.09, "c": 7.132}, "sites": [["Bi", "4c", 0.2239, 0.25, 0.1049], ["F", "4c", 0.0589, 0.25, 0.3695], ["F", "4c", 0.2084, 0.25, 0.7607], ["F", "4c", 0.4058, 0.25, 0.4685]], "relaxed_in": "r²SCAN", "starting_structure": "a calculated one from the Open Quantum Materials Database"}, "values": {"refractive_index_at_long_wavelengths": 1.85, "electronic_permittivity": 3.43, "refractive_index_at_589_nm": 1.88, "birefringence_at_long_wavelengths": 0.005, "birefringence_at_589_nm": 0.004, "abbe_number": 42, "onset_of_direct_absorption_at_1_per_μm_eV": 6.93, "onset_above_band_gap_eV": 0.15, "onset_of_direct_absorption_at_10_per_μm_eV": 6.95, "direct_absorption_at_589_nm_per_μm": 0, "efficiency_of_an_ideal_solar_cell_0.5_μm_thick_by_direct_absorption_percent": 0.0}, "measured": ["Measured on BiF3 (cubic, Fm-3m): refractive index 1.74 (at 589 nm).", "Measured on BiF3 (phase not stated): refractive index 1.64 (at 10000 nm).", "Measured on BiF3 (phase not stated): refractive index 1.74 (at 589 nm)."], "ground_state": {"method": "r²SCAN", "program": "dft", "energy_above_hull_meV_per_atom": 21, "magnetic_order": "none"}, "notes_on_the_results": {"notes": ["Every transition is moved up by 0.90 eV, which makes the least direct gap 6.93 eV, as in HSE06. The band gap in HSE06 is 6.77 eV, and without phonons nothing is absorbed between the two.", "The transition across r²SCAN's least direct gap, at a point near k = (0.38, 0.48, 0.44), is allowed: its Kane energy 2|p|²/m is 1.75 eV, as a mean over polarisations (1.2 along a, 3.3 along b and 0.79 along c). Several states lie at each end, and the Kane energy is summed over those at one end. Another strong transition lies only 0.04 eV higher, and isn't counted.", "Up to 14 eV, the mean ε₂, smoothed by 0.1 eV, has peaks of 7.7 at 7.3 eV, 6.9 at 8.5 eV and 3.6 at 10.6 eV.", "Spin–orbit coupling, which is left out, narrows the least direct gap by 1.24 eV, and may move the onsets by as much.", "The remaining notes are on the crystal's structure and ground state.", "The crystal lies 21 meV per atom above another structure of this formula, in space group Pnma too but with its atoms arranged differently."]}, "run_times": {"this_property": ["HSE06 single point with band energies (16 atoms, 45 k-points, bands at 13 k-points): 18 s on 16 vCPUs (AMD EPYC).", "r²SCAN single point with independent-particle optics (16 atoms, 90 k-points, 45-point k-mesh for the optics, 122 bands, k·p interpolation between the k-points): 36 s on 4 vCPUs (AMD EPYC).", "r²SCAN single point with independent-particle optics (16 atoms, 90 k-points, 1 k-point for the optics, 33 empty bands): 16 s on 4 vCPUs (AMD EPYC).", "Together these used 8.3 vCPU-minutes."]}}